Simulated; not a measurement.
{"formula": "ZnIn2TeSe3", "space_group": "P1", "property": "self-trapping of a carrier as a small polaron", "of": {"carrier": "hole"}, "method": {"name": "r²SCAN+rVV10 supercell at one k-point, searched from several distortions in PBEsol, with the carrier's self-interaction avoided by taking its energy from an orbital of the distorted, neutral cell and its forces from a run with a twentieth of it, and corrected for the cell's size", "program": "VASP 6.6.1, with our DFT code for the permittivities, and pydefect 0.10.1 for the correction", "known_error": "In 34 cases in oxides and halides, of which only three were free holes, it agreed with measurement on whether a carrier traps itself."}, "notes": ["A starting distortion around a single atom was calculated for Se and Te, and for no other element.", "Only a few of the crystal's bonds and sites were distorted, so a trap elsewhere isn't ruled out.", "The values leave out spin–orbit coupling.", "The remaining notes are on the crystal's structure and ground state.", "The gap in r²SCAN+rVV10 is typically 20 to 30% too narrow, by our tests."], "structure": {"cell": {"a": 5.817, "b": 5.836, "c": 7.105, "alpha": 113.3, "beta": 113.18, "gamma": 90.82}, "sites": [["Zn", "1a", 0, 0, 0], ["In", "1a", 0.2588, 0.7745, 0.5139], ["In", "1a", 0.4881, 0.5154, 0.0026], ["Te", "1a", 0.8619, 0.3536, 0.2822], ["Se", "1a", 0.0892, 0.1414, 0.7466], ["Se", "1a", 0.385, 0.9214, 0.26], ["Se", "1a", 0.6464, 0.6243, 0.7455]], "relaxed_in": "r²SCAN+rVV10", "starting_structure": "a calculated one from the Open Quantum Materials Database"}, "values": {"trapping_energy_eV": 0.0}, "ground_state": {"method": "r²SCAN+rVV10", "program": "our DFT code", "energy_above_hull_meV_per_atom": 9, "magnetic_order": "none"}, "notes_on_the_results": {"notes": ["The supercell has 49 atoms, and its images lie 11.0 Å apart. In that cell, at one mean-value k-point, away from Γ, VASP relaxed six starting distortions with PBEsol, in which none bound the hole, and then the likeliest of them with r²SCAN+rVV10. In r²SCAN+rVV10, at that k-point, the undistorted cell's highest filled orbital is 67% on Se, 19% on Te, 8% on In and 7% on Zn, counting only what lies within spheres about the atoms.", "No self-trapped hole was found. Held on a single Te (one with 2 In and 1 Zn neighbours), it costs 0.31 eV more than a free hole at the valence-band top, and is on the verge of spreading out. So the trapping energy is given as 0. A large polaron, wider than the cell, isn't ruled out."]}, "run_times": {"this_property": ["Our DFT code, r²SCAN single point (7 atoms, 4×4×4 k-mesh): 17 s on 4 vCPUs (AMD EPYC).", "Our DFT code, r²SCAN single point (7 atoms, 240 k-points): 18 s on 16 vCPUs (AMD EPYC).", "Our DFT code, r²SCAN single point with band energies (7 atoms, 4×4×4 k-mesh, bands at 196 k-points): 18 s on 16 vCPUs (AMD EPYC).", "Our DFT code, r²SCAN single point with band energies (7 atoms, 4×4×4 k-mesh, bands at 7 k-points): 17 s on 4 vCPUs (AMD EPYC).", "Our DFT code, r²SCAN DFPT Γ-point phonons, permittivity and Born charges with their ground state (7 atoms, 150 k-points, 648-point k-mesh for the density and further k-points of its own for the field's response): 4.7 min on 16 vCPUs (AMD EPYC).", "pydefect, finite-size charge corrections: 6 s on 4 vCPUs (AMD EPYC)."]}}